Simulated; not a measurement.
{"formula": "CaSn5", "space_group": "Cmmm", "property": "relaxed structure and formation energy", "method": {"name": "r²SCAN", "program": "dft", "known_error": "On alloys and other crystals with few anions or none in our tests, it missed measured formation enthalpies by 0.05 eV per atom and volumes by 1.5% on average. Its competing phases and elements may have used any of our builds. Put on one zero, their energies agreed within 0.13 meV per atom in nine of ten, but about one magnetic run in fifty ended in another state."}, "notes": ["The values with spin–orbit coupling rest on a further run, with no atom moved. All the others leave it out.", "The hull is built from a list of measured and predicted phases of these elements, in the same method. Most of those were relaxed by a learned potential and then loosely by DFT, which in a few left the potential's cell as it was.", "The states at the Fermi level are averaged over about 0.1 eV.", "A label such as Sn1 counts that element's sites, in the structure's order.", "The formation energy is relative to fcc Ca and grey Sn.", "r²SCAN puts grey tin, the reference for Sn, about 0.1 eV per atom too far below white tin, the metal (against the real difference in Mehl et al., arXiv:2010.07168). So a metal's formation energy can be about 0.1 eV too high for each Sn atom, as our fit to measured intermetallics also finds, with a wide scatter. That changes its energy above the hull only where elemental Sn is a competing phase."], "structure": {"cell": {"a": 4.288, "b": 11.965, "c": 6.517}, "sites": [["Ca", "2a", 0, 0, 0], ["Sn", "2d", 0, 0, 0.5], ["Sn", "8n", 0, 0.3385, 0.2635]], "relaxed_in": "r²SCAN", "before_relaxation": {"source": "a calculated one from the Alexandria database", "space_group": "C2/m", "cell": {"a": 11.825, "b": 4.249, "c": 6.747, "beta": 103.94}, "sites": [["Ca", "2a", 0, 0, 0], ["Sn", "2c", 0, 0, 0.5], ["Sn", "4i", 0.3224, 0, 0.178], ["Sn", "4i", 0.3379, 0, 0.6604]]}}, "values": {"formation_energy_eV_per_atom": -0.147, "energy_above_hull_meV_per_atom": 127, "cohesive_energy_eV_per_atom": 3.21, "band_gap_eV": 0.0, "states_at_fermi_level_per_eV_per_atom": 0.46, "unenhanced_sommerfeld_coefficient_mJ_per_K2_per_mol_of_atoms": 1.09, "density_g_per_cm3": 6.29, "volume_Å3_per_atom": 27.87, "magnetic_order": "none", "formation_energy_with_spin_orbit_eV_per_atom": -0.147, "band_gap_with_spin_orbit_eV": 0.0, "states_at_fermi_level_with_spin_orbit_per_eV_per_atom": 0.46, "dimensions_of_bonding": 3, "is_polar": false, "nearest_neighbours_Å": {"Sn–Sn": 3.01, "Ca–Sn": 3.26}, "neighbours": {"Ca": "10 Sn (2 at 3.26 and 8 at 3.36 Å)", "Sn1": "2 Ca at 3.26 Å and 8 Sn at 3.27 Å", "Sn2": "6 Sn at 3.01 to 3.43 Å and 2 Ca at 3.36 Å"}, "lowest_mixture_of_other_formulas": [{"formula": "CaSn2", "space_group": "R-3m", "share_of_atoms": 0.5, "formation_energy_eV_per_atom": -0.548, "structure_is_by_analogy": true}, {"formula": "Sn", "share_of_atoms": 0.5}], "energy_above_that_mixture_meV_per_atom": 127}, "notes_on_the_results": {"notes": ["DFT reaches this structure both by itself and after a learned potential has taken the relaxation's first steps. No distortion of lower symmetry was looked for, except any that an order of spins or orbitals brings, so the crystal may be unstable against one.", "The crystal's relaxation began in space group C2/m with 6 atoms in the primitive cell, and ended within 0.03 Å of the higher symmetry of space group Cmmm.", "Another structure of this formula, one built by analogy with a form of BaSn₅, in space group P6/mmm, lies 4 meV per atom below the crystal, which counts as a tie, and its volume is about 2% smaller.", "No moments survive from a start with parallel spins."]}, "run_times": {"relaxation_and_ground_state": ["The learned potential PET-MAD, first guess at the structure, which DFT may not use (6 atoms): 11 s on 4 vCPUs (AMD EPYC).", "r²SCAN single point, 4 runs (6 atoms): from 17 s (60 k-points, spin-polarised) to 28 s (192 k-points, spin-polarised, light settings) on 4 vCPUs (Intel Xeon), summing to 80 s.", "r²SCAN relaxation, 3 runs (6 atoms): from 12 s (540 k-points, 8 steps) to 25 s (240 k-points, 6 steps) on 16 vCPUs, summing to 51 s.", "r²SCAN relaxation, 2 runs (6 atoms): 19 s (96 k-points, 3 steps) and 33 s (108 k-points, 7 steps) on 4 vCPUs (Intel Xeon).", "r²SCAN single point with band energies (6 atoms, 288 k-points, bands at 353 k-points): 15 s on 16 vCPUs (Intel Xeon).", "r²SCAN single point with density of states (6 atoms, 144 k-points, 1,152-point k-mesh for the density of states): 5 s on 16 vCPUs (AMD EPYC).", "r²SCAN+SOC single point with density of states (6 atoms, 144 k-points, 1,152-point k-mesh for the density of states): 44 s on 16 vCPUs (Intel Xeon).", "Together these used 40 vCPU-minutes."]}}